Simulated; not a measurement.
{"series": "O between Mo(110) and W(110)", "what_changes": "its amount", "about": "These values are gathered from the members' own records, and the series may have further members that aren't given here. A pair of members is compared in the methods that have both. The methods disagree on it if two put it in opposite orders, each by more than any stated margin, and it's otherwise too close to tell if one is within that margin. Signs are counted likewise. A percentage is null where the mean size is within the margin. Agreement between methods doesn't show that they're right.", "quantities": [{"quantity": "the specific resistance at 300 K, in fΩ m²", "methods_and_checks": ["Landauer transmission at zero bias between perfect leads, by plane-wave DFT, with every method on one structure. The value is 1/G − (1/G₁ + 1/G₂)/2, where G₁ and G₂ are the ballistic conductances of the two leads alone. A join with foreign atoms is in the lowest form that was found with the conductors' faces free to rearrange, and not as a process would leave it. Leads of one conductor are aligned or twinned, so their clean join has no ordinary grain boundary and little or no resistance, whereas two conductors' has its own. Its values can differ twofold between nearly tied forms, or between repeats. This method missed its lab check. On sharp joins of 27 pairs of elemental metals, the main method differed from the resistances measured in cold, mostly sputtered multilayers by a factor of 1.8 on average, with 16 too high, and several off by over threefold. A magnet counted by a quarter of the sum of its two spins' resistances. Without the 4 pairs that mix most in those samples the mean factor was 1.6. Where two pairs' measurements differ by over 75%, it ordered them rightly 83% of the time. Through a layer of h-BN it was many orders of magnitude under the one measurement, whose transferred sheet may not have been in clean contact. We found no usable measurement for a conducting liner, a residue or a compound's join."], "members": [{"member": "about 3 O atoms per nm²", "note": "It has 3.5 per nm². 8:8 cells of Mo:W, with their closest rows 0° apart and strains of up to 0.3%. From the bottom up, the repeat's layers of atoms around the O are 8 Mo / 7 Mo + 2 O / 8 W, with 2.2 and 2.2 Å between their mean heights. The plane there that the fewest bonds between the leads' atoms cross has 93% as many as in the lower crystal, counting a bond as fading from 2.82 to 3.15 Å. Other forms, in r²SCAN: 0.637 (0.00 J/m² higher) and 0.817 (0.08 J/m² higher).", "r²SCAN": 0.624, "PBEsol": 0.564, "LAK": 0.745, "PBEsol+SOC": 0.705}, {"member": "about 7.5 O atoms per nm²", "note": "It has 7.1 per nm². 8:8 cells of Mo:W, with their closest rows 0° apart and strains of up to 0.3%. From the bottom up, the repeat's layers of atoms around the O are 8 Mo / 8 Mo / 3 O / 7 Mo / 1 O / 8 W / 8 W, with 2.2, 1.2, 1.2, 1.0, 1.3 and 2.2 Å between their mean heights. The plane there that the fewest bonds between the leads' atoms cross has 64% as many as in the lower crystal, counting a bond as fading from 2.82 to 3.15 Å. Other forms, in r²SCAN: 0.83 (0.00 J/m² higher) and 1.02 (0.08 J/m² higher).", "r²SCAN": 1.19, "PBEsol": 1.08, "LAK": 1.32, "PBEsol+SOC": 1.21}, {"member": "about 15 O atoms per nm²", "note": "It has 14.2 per nm². 8:8 cells of Mo:W, with their closest rows 0° apart and strains of up to 0.3%. From the bottom up, the repeat's layers of atoms around the O are 8 Mo / 8 Mo / 8 O / 8 W, with 2.2, 1.3 and 2.1 Å between their mean heights. One plane there is crossed by no bond of under 3.15 Å between the leads' atoms. Other forms, in r²SCAN: 5.95 (0.11 J/m² higher).", "r²SCAN": 4.68, "PBEsol": 4.05, "LAK": 5.29, "PBEsol+SOC": 4.25}, {"member": "about 28 O atoms per nm²", "note": "It has 28.3 per nm². 8:8 cells of Mo:W, with their closest rows 0° apart and strains of up to 0.3%. From the bottom up, the repeat's layers of atoms around the O are 8 Mo / 8 Mo / 8 O / 2 Mo / 8 O / 8 W / 8 W, with 2.2, 1.2, 1.6, 1.7, 1.3 and 2.2 Å between their mean heights. The plane there that the fewest bonds between the leads' atoms cross has 1% as many as in the lower crystal, counting a bond as fading from 2.82 to 3.15 Å. r²SCAN's resistance is with spin, and with moments of up to 1.0 μB at or near the join. Without spin the same structure has 16.2 fΩ m² (55% less). PBEsol kept moments too, so the value without spin needn't be the truer one. In PBEsol and LDA: some or all of the moments that the run started with faded. The largest moment between the leads is 1.0 μB in r²SCAN, 0.5 μB in PBEsol and 0.0 μB in LDA. Other forms, in r²SCAN: 40 (0.00 J/m² higher) and 114 (0.00 J/m² higher, and with no moments).", "r²SCAN": 35.6, "PBEsol": 14.8, "LDA": 12.6}, {"member": "about 45 O atoms per nm²", "note": "It has 44.3 per nm². 8:8 cells of Mo:W, with their closest rows 0° apart and strains of up to 0.3%. From the bottom up, the repeat's layers of atoms around the O are 8 Mo / 8 Mo / 1 O / 7 Mo / 8 O / 3 Mo / 8 O + 1 Mo (over 0.8 Å) / 2 Mo / 8 O / 8 W / 8 W, with 2.2, 1.4, 0.9, 1.3, 1.4, 1.1, 1.1, 1.6, 1.3 and 2.2 Å between their mean heights. One plane there is crossed by no bond of under 3.15 Å between the leads' atoms. r²SCAN's resistance is with spin, and with moments of up to 1.4 μB at or near the join. Without spin the same structure has 7.29 fΩ m² (70% less). PBEsol and LDA kept moments too, so the value without spin needn't be the truer one. In PBEsol and LDA: some or all of the moments that the run started with faded. In LDA: the program warned of changed order. The largest moment between the leads is 1.4 μB in r²SCAN, 0.9 μB in PBEsol and 0.2 μB in LDA. Other forms, in r²SCAN: 34.3 (0.01 J/m² higher) and 27.1 (0.14 J/m² higher).", "r²SCAN": 24.6, "PBEsol": 6.7, "LDA": 6.13}], "agreement": {"margin": 0.02, "all methods": {"on_each_member's_sign": {"agree": 5, "disagree": 0}, "on_each_pair's_order": {"agree": 10, "disagree": 0}}, "PBEsol against r²SCAN": {"on_each_member's_sign": {"agree": 5, "disagree": 0}, "on_each_pair's_order": {"agree": 10, "disagree": 0}, "mean_difference": -7.9, "mean_absolute_difference_as_percent_of_the_mean_size": 59.2, "mean_absolute_difference_in_changes_between_members_as_percent_of_their_mean_size": 63.5}, "LAK against r²SCAN": {"on_each_member's_sign": {"agree": 3, "disagree": 0}, "on_each_pair's_order": {"agree": 3, "disagree": 0}, "mean_difference": 0.287, "mean_absolute_difference_as_percent_of_the_mean_size": 13.3, "mean_absolute_difference_in_changes_between_members_as_percent_of_their_mean_size": 12.1}, "PBEsol+SOC against r²SCAN": {"on_each_member's_sign": {"agree": 3, "disagree": 0}, "on_each_pair's_order": {"agree": 3, "disagree": 0}, "mean_difference": -0.11, "mean_absolute_difference_as_percent_of_the_mean_size": 8.2, "mean_absolute_difference_in_changes_between_members_as_percent_of_their_mean_size": 12.6}, "LDA against r²SCAN": {"on_each_member's_sign": {"agree": 2, "disagree": 0}, "on_each_pair's_order": {"agree": 1, "disagree": 0}, "mean_difference": -20.7, "mean_absolute_difference_as_percent_of_the_mean_size": 68.9, "mean_absolute_difference_in_changes_between_members_as_percent_of_their_mean_size": 41.2}}}, {"quantity": "the least work of separation that was found, with the foreign atoms free to take either face, in J/m²", "methods_and_checks": ["Plane-wave DFT, at 0 K, with the other methods as single points. A join with foreign atoms is in the lowest form that was found with the conductors' faces free to rearrange, and not as a process would leave it. Leads of one conductor are aligned or twinned, so their clean join has no ordinary grain boundary and little or no resistance, whereas two conductors' has its own. Its values can differ twofold between nearly tied forms, or between repeats. The work of separation is the least that was found for a cut at the join, with the foreign atoms free to take any place on either face, so a fast crack may need more. The leads' atoms only relax after each such move, though that can rebuild a face. None comes from or goes to the bulk on parting, so the faces keep any vacancies of the join. Works of adhesion missed our lab check, on 12 similar pairs, nearly all with Cu. Clean cells at 0 K differed from the measurements, most of which were made hot, by 99% of their size on average (10 too high)."], "members": [{"member": "about 3 O atoms per nm²", "note": "It has 3.5 per nm². 8:8 cells of Mo:W, with their closest rows 0° apart and strains of up to 0.3%. From the bottom up, the repeat's layers of atoms around the O are 8 Mo / 7 Mo + 2 O / 8 W, with 2.2 and 2.2 Å between their mean heights. The plane there that the fewest bonds between the leads' atoms cross has 93% as many as in the lower crystal, counting a bond as fading from 2.82 to 3.15 Å.", "r²SCAN": 4.66, "PBEsol": 4.89, "RPBE": 3.86}, {"member": "about 7.5 O atoms per nm²", "note": "It has 7.1 per nm². 8:8 cells of Mo:W, with their closest rows 0° apart and strains of up to 0.3%. From the bottom up, the repeat's layers of atoms around the O are 8 Mo / 8 Mo / 3 O / 7 Mo / 1 O / 8 W / 8 W, with 2.2, 1.2, 1.2, 1.0, 1.3 and 2.2 Å between their mean heights. The plane there that the fewest bonds between the leads' atoms cross has 64% as many as in the lower crystal, counting a bond as fading from 2.82 to 3.15 Å. On parting, 1 Mo of the leads moved by over 1 Å (up to 3.0), and the work includes whatever that rebuilding gains.", "r²SCAN": 3.19, "PBEsol": 3.38, "RPBE": 2.38}, {"member": "about 15 O atoms per nm²", "note": "It has 14.2 per nm². 8:8 cells of Mo:W, with their closest rows 0° apart and strains of up to 0.3%. From the bottom up, the repeat's layers of atoms around the O are 8 Mo / 8 Mo / 8 O / 8 W, with 2.2, 1.3 and 2.1 Å between their mean heights. One plane there is crossed by no bond of under 3.15 Å between the leads' atoms.", "r²SCAN": 1.79, "PBEsol": 1.78, "RPBE": 0.9}, {"member": "about 28 O atoms per nm²", "note": "It has 28.3 per nm². 8:8 cells of Mo:W, with their closest rows 0° apart and strains of up to 0.3%. From the bottom up, the repeat's layers of atoms around the O are 8 Mo / 8 Mo / 8 O / 2 Mo / 8 O / 8 W / 8 W, with 2.2, 1.2, 1.6, 1.7, 1.3 and 2.2 Å between their mean heights. The plane there that the fewest bonds between the leads' atoms cross has 1% as many as in the lower crystal, counting a bond as fading from 2.82 to 3.15 Å. On parting, 2 Mo of the leads moved by over 1 Å (up to 1.8), and the work includes whatever that rebuilding gains.", "r²SCAN": 0.88, "PBEsol": 0.68, "RPBE": 0.25}, {"member": "about 45 O atoms per nm²", "note": "It has 44.3 per nm². 8:8 cells of Mo:W, with their closest rows 0° apart and strains of up to 0.3%. From the bottom up, the repeat's layers of atoms around the O are 8 Mo / 8 Mo / 1 O / 7 Mo / 8 O / 3 Mo / 8 O + 1 Mo (over 0.8 Å) / 2 Mo / 8 O / 8 W / 8 W, with 2.2, 1.4, 0.9, 1.3, 1.4, 1.1, 1.1, 1.6, 1.3 and 2.2 Å between their mean heights. One plane there is crossed by no bond of under 3.15 Å between the leads' atoms. On parting, 1 Mo of the leads moved by over 1 Å (up to 1.7), and the work includes whatever that rebuilding gains. A small or negative work, as in RPBE, is unsure, since these methods have no long-range dispersion and only r²SCAN relaxed the gap. A negative one can mean that the rearranged halves lie lower, or that the faces repel at that gap in that method.", "r²SCAN": 0.74, "PBEsol": 0.49, "RPBE": -0.01}], "agreement": {"margin": 0.05, "all methods": {"on_each_member's_sign": {"agree": 4, "disagree": 0, "too_close_to_tell": 1}, "on_each_pair's_order": {"agree": 10, "disagree": 0}}, "PBEsol against r²SCAN": {"on_each_member's_sign": {"agree": 5, "disagree": 0}, "on_each_pair's_order": {"agree": 10, "disagree": 0}, "mean_difference": -0.008, "mean_absolute_difference_as_percent_of_the_mean_size": 7.8, "mean_absolute_difference_in_changes_between_members_as_percent_of_their_mean_size": 13.3}, "RPBE against r²SCAN": {"on_each_member's_sign": {"agree": 4, "disagree": 0, "too_close_to_tell": 1}, "on_each_pair's_order": {"agree": 10, "disagree": 0}, "mean_difference": -0.776, "mean_absolute_difference_as_percent_of_the_mean_size": 34.5, "mean_absolute_difference_in_changes_between_members_as_percent_of_their_mean_size": 5.7}}}]}